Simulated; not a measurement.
{"formula": "Ca6Se5S", "space_group": "C2/m", "property": "electronic permittivity and Born charges", "method": {"name": "HSE06 perturbation theory, with the ions held, on the structure from r²SCAN+rVV10", "program": "dft", "known_error": "In our tests of HSE06 on 19 crystals without moments, the electronic permittivity was typically 2% from the measured one, and at worst 35% too low."}, "notes": ["The indices and the reflectance, at normal incidence, hold well below the gap and above the vibrations, and the polarisability is by Clausius and Mossotti's relation. A single permittivity is a mean over directions, and the single index and the reflectance follow from the mean electronic permittivity. The principal indices are listed lowest first, and the birefringence is their spread.", "Tensors have x along a and y in the plane of a and b, and a Born tensor is that of the atom at its site's listed position, with a row for each direction of the field. An element's sites are numbered in the structure's order.", "The structure's stability wasn't tested in HSE06.", "The remaining notes are on the crystal's structure and ground state.", "The gap in r²SCAN+rVV10 is typically 20 to 30% too narrow, by our tests."], "caution": "Some of these results are doubtful; see the notes after them.", "structure": {"cell": {"a": 7.19, "b": 12.452, "c": 7.188, "beta": 109.48}, "sites": [["Ca", "4i", 0.2551, 0, 0.7468], ["Ca", "8j", 0.246, 0.3364, 0.7471], ["Se", "2a", 0, 0, 0], ["Se", "4g", 0, 0.3324, 0], ["Se", "4h", 0, 0.1667, 0.5], ["S", "2d", 0, 0.5, 0.5]], "relaxed_in": "r²SCAN+rVV10", "starting_structure": "a calculated one from the Alexandria database"}, "values": {"electronic_permittivity": 4.91, "refractive_index": 2.22, "principal_refractive_indices": [2.215, 2.217, 2.217], "birefringence": 0.001, "reflectance_below_the_gap": 0.143, "electronic_polarisability_Å3_per_formula_unit": 41.0, "electronic_permittivity_tensor": [[4.91, 0, 0], [0, 4.91, 0], [0, 0, 4.91]], "born_charges_e": [{"site": "Ca1", "mean": 2.31, "tensor": [[2.29, 0, 0.03], [0, 2.34, 0], [0.03, 0, 2.31]]}, {"site": "Ca2", "mean": 2.31, "tensor": [[2.32, 0.02, -0.01], [0.02, 2.3, 0.02], [-0.01, 0.02, 2.31]]}, {"site": "Se1", "mean": -2.29, "tensor": [[-2.29, 0, -0.01], [0, -2.29, 0], [-0.01, 0, -2.28]]}, {"site": "Se2", "mean": -2.29, "tensor": [[-2.29, 0, 0], [0, -2.29, 0], [0.01, 0, -2.28]]}, {"site": "Se3", "mean": -2.28}, {"site": "S", "mean": -2.44, "tensor": [[-2.44, 0, 0], [0, -2.44, 0], [0, 0, -2.45]]}]}, "ground_state": {"method": "r²SCAN+rVV10", "program": "dft", "energy_above_hull_meV_per_atom": 5, "magnetic_order": "none"}, "notes_on_the_results": {"notes": ["Those differ slightly, which adds to the error of any difference between the runs, and can by itself fail a check.", "The field's first k-mesh was too coarse, so HSE06's response is from a finer one."]}, "run_times": {"this_property": ["HSE06 single point (12 atoms, 8 k-points): 12 s on 16 vCPUs (AMD EPYC).", "HSE06 DFPT permittivity and Born charges with their ground state (12 atoms, 8 k-points): 5.8 min on 16 vCPUs (AMD EPYC).", "r²SCAN DFPT permittivity and Born charges with their ground state (12 atoms, 8 k-points): 98 s on 4 vCPUs (AMD EPYC).", "r²SCAN DFPT permittivity and Born charges with their ground state (12 atoms, 36 k-points, further k-points of its own for the field's response): 36 s on 16 vCPUs (AMD EPYC).", "HSE06 DFPT permittivity and Born charges with their ground state (12 atoms, 36 k-points, further k-points of its own for the field's response): 80 s on 32 vCPUs (AMD EPYC).", "Together these used 2.6 vCPU-hours."]}}